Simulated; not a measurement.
{"property": "capture of carriers at a defect's level", "host": "α-quartz SiO₂", "formula": "SiO2", "space_group": "P3_221", "defect": "F on a site of O next to S on a site of O", "symbol": "F_O–S_O", "level": "(0/-1)", "method": "Every value is calculated by DFT, and not measured, in our plane-wave PAW DFT code. Each is under its method's name: the screened hybrid HSE06; DD-r²SCAN, which is r²SCAN with a share of 1/ε∞ = 0.417 of unscreened exact exchange; the middle-range hybrid HISS; or plain r²SCAN, whose gap is too narrow. The cell has 144 sites, on r²SCAN's lattice, with one mean-value k-point and smooth cutoffs centred on 510 eV (HSE06 and HISS) and 570 eV (DD-r²SCAN and r²SCAN). Each charge's start came from a search of many sites, shapes and spins in r²SCAN and HSE06, on an earlier build. HSE06 relaxed those starts. To find two states that a downhill path joins, one charge's structure is then given the other charge and relaxed. Each method relaxed both states at those spins, and followed each along the line through the minima, with closed shells kept unpolarised. Lower electronic states were searched for at both minima's structures, and not at the other points. The points take a looser SCF tolerance than the default, which moved a test's energy by under 0.2 meV. Where the carrier leaves its orbital on the defect, the difference of the two curves is extended as a straight line. Levels have Kumagai and Oba's correction (Phys. Rev. B 89, 195205), and count from that method's own band edges. The ions beyond the cell are added, as a second vibration that a point charge displaces, to the relaxation energies, Huang–Rhys factors, light, barriers and cross-sections. Cross-sections follow Alkauskas, Yan and Van de Walle (Phys. Rev. B 90, 075202), on each method's anharmonic curves. All take HSE06's electron–phonon coupling with the bands within 26 meV of the edge, uncorrected for the cell's charge, and a point charge's Sommerfeld factor at HSE06's harmonic mean mass. That analysis is by our own code. There is no spin–orbit coupling, dispersion term, vibrational entropy or narrowing of the gap by vibrations.", "lab_check": {"result": "This kind missed most of the marks that were set before it was compared with measurements. Only its levels passed. The figures are HSE06's, mostly for Si, Ge and GaN, and no gate oxide or silicon nitride was checked.", "levels": "Passed in HSE06 and DD-r²SCAN, and missed in the other two. 55 of 57 were found, and missed by 0.13 eV on average (10% of the gap), and by up to 0.67. DD-r²SCAN's missed by 0.13, HISS's by 0.18 and r²SCAN's by 0.28. Differences within a host missed by 0.14 eV, which is 90% of their mean size, though those over 0.2 eV had the right sign in 93% of pairs. The only three in oxides (Ga₂O₃ and ZnO) were all about 0.4 eV too shallow (34 to 71% of their depth). HSE06's gaps of GaN and AlN are 8% too narrow, and the other hybrids' 5 to 16% too wide. Oxides' gaps may be further off.", "relaxation_energies": "Missed. 20 were too large by 0.17 eV on average (53% of the measured mean), as an offset and not a factor, and the other hybrids' were larger still. In GaN about 0.07 eV of that comes from how the measured ones are defined. Changes within a host were good to 28%, and those over 0.1 eV had the right sign in 96% of pairs. Ten phonon energies were 37% too low, largely as they leave out the ions beyond the cell.", "light": "Missed. All 16 energies were too low, by 0.45 eV on average (17%; DD-r²SCAN's missed by 12% and HISS's by 11%) and by up to 1.3 in ZnO, though changes over 0.2 eV within a host all had the right sign. Ten widths in GaN were within 11% on average, but their order was unreliable.", "cross_sections": "Missed badly. 30 of 44 got a value. The 16 that release under three times their relaxation energy were off by a median factor of 10, and by up to 10⁵. The other 14 were off by a median factor of about 6,000, and by up to 10¹⁰ or more, nearly all too low, as were all 7 at attractive centres.", "barriers": "Missed. The cross-sections' own had a value for only 11, which missed by 0.02 eV on average, or as much as their size. Of the 16 classical barriers on the curves, 8 were under 0.1 eV, and the rest were 0.12 to 2.3 eV. So a high barrier or a small cross-section here doesn't show that the real capture is slow."}, "known_error": "A random sample, of 69 levels of 25 defects, was repeated in HSE06 in a cell about twice as large, at one k-point. In gaps over 2 eV the levels moved by 0.3% of the gap on average, the relaxation energies by 1.5% of their mean and the barriers by 5% of theirs. In narrower gaps those were 1.3%, 7% and 27%, the last mostly in a few cases. Cross-sections typically moved under twofold, but at worst by over 10⁵ (in Ge). By the later, fuller set of those repeats, about one in nine distances between the minima, and one in seven Huang–Rhys factors, moved by 10% or more. Searching 26 crossings in all coordinates changed their barriers by about 20% of their mean, and lowered 5 by over 0.1 eV. In a small cell, VASP's HSE06 repeated 172 sums of the two relaxation energies to 0.3% of their mean in the wider gaps, and to 0.5% in the narrower. In one more it ended in another electronic state, and was 55% higher. A barrier that rests on an extended curve is rough. Searching 61 defects again, with three times the random moves, found a lower state at 7 of their 183 stable charges (4%).", "definitions": "Q is the mass-weighted distance along the straight line from the higher charge's minimum (x = 0) to the lower's (x = 1). A charge's relaxation energy is its energy at the other's structure above its own minimum. Its phonon energy is from the cell's curvature along Q about that minimum, and its Huang–Rhys factor counts the phonons in its relaxation. A barrier on the curves is the least classical energy at which the two states meet, with the carrier at its band's edge. Tunnelling or a crossing off the line can make a real activation energy far lower, and a repulsive centre's field adds to it. Marcus's is (released − λ)²/4λ, for the mean relaxation energy λ, where the two are within twofold. A capture is inverted if it releases more than the final charge's relaxation energy. Light's energies are vertical ones, between the level and that band's edge. They're given where they lie in the gap and both charges keep the carrier on the defect, and don't show that it glows. A width is at half height, for a Gaussian. It takes one vibration along the line for all those in the cell, and so is narrower than they would give wherever soft and stiff ones both take part. A cross-section is for direct capture by many phonons alone, into one final structure, and is the coefficient over √(3kT/m), with the density-of-states mass. It leaves out capture through excited or hydrogen-like states, other vibrations, Auger capture and light, so a real one can be far larger. The carrier is taken to be in its band, though many oxides trap holes by themselves. A host's atom between the sites, with an empty site beside it, has sometimes just swung aside by about 1 Å, with its bonds whole. A small v is a vacancy.", "notes_with_values_in_HSE06_unless_they_name_another_method": ["Some of these results are doubtful; see the notes after them."], "band_gap_eV": {"HSE06": 7.82, "DD-r²SCAN": 10.58, "HISS": 8.97, "r²SCAN": 6.61}, "level_above_valence_band_eV": {"HSE06": 5.66, "DD-r²SCAN": 7.68, "HISS": 6.54, "r²SCAN": 4.88}, "distance_between_the_minima_u½Å": {"HSE06": 7.93, "DD-r²SCAN": 7.76, "HISS": 8.13, "r²SCAN": 8.11}, "longest_move_of_an_atom_Å": {"HSE06": 0.61, "DD-r²SCAN": 0.6, "HISS": 0.62, "r²SCAN": 0.62}, "part_of_each_relaxation_energy_from_ions_beyond_the_cell_eV": 0.33, "states": [{"charge": 0, "net_spin_μB": 1, "structure_in_HSE06": "One F lies 0.42 Å from a 2-fold site of O, with 1 Si at 1.57 Å. One S lies 0.56 Å from a 2-fold site of O, with 2 Si at 2.07 to 2.12 Å. Those two atoms are 2.79 Å apart.", "relaxation_energy_eV": {"HSE06": 2.61, "DD-r²SCAN": 2.78, "HISS": 2.82, "r²SCAN": 2.64}, "phonon_energy_meV": {"HSE06": 20, "DD-r²SCAN": 21, "HISS": 20, "r²SCAN": 21}, "Huang_Rhys_factor": {"HSE06": 120.0, "DD-r²SCAN": 120.0, "HISS": 130.0, "r²SCAN": 110.0}}, {"charge": -1, "net_spin_μB": 0, "structure_in_HSE06": "One Si lies between the sites, with 2 O at 1.65 to 1.68 Å, 1 S at 2.20 Å and 1 Si at 2.54 Å. One F lies on a 2-fold site of O, with 1 Si at 1.56 Å. One S lies on a 2-fold site of O, with 2 Si at 2.04 to 2.20 Å. A 4-fold site of Si is empty, 1.55 Å from the Si, 1.88 Å from the F and 1.56 Å from the S.", "relaxation_energy_eV": {"HSE06": 1.75, "DD-r²SCAN": 1.7, "HISS": 1.78, "r²SCAN": 1.66}, "phonon_energy_meV": {"HSE06": 26, "DD-r²SCAN": 25, "HISS": 26, "r²SCAN": 27}, "Huang_Rhys_factor": {"HSE06": 56.0, "DD-r²SCAN": 58.0, "HISS": 58.0, "r²SCAN": 53.0}}], "electron_capture": {"reaction": "F_O–S_O(0) + e⁻ → F_O–S_O(-1)", "centre": "neutral", "energy_released_eV": {"HSE06": 2.16, "DD-r²SCAN": 2.9, "HISS": 2.43, "r²SCAN": 1.73}, "barrier_on_the_curves_eV": {"HSE06": 0.09, "r²SCAN": 0.0}, "Marcus's_barrier_eV": {"HSE06": 0.0, "DD-r²SCAN": 0.05, "HISS": 0.0, "r²SCAN": 0.02}, "emitted_light_eV": {"HSE06": 0.42, "DD-r²SCAN": 1.2, "HISS": 0.65, "r²SCAN": 0.07}, "its_width_at_0_K_eV": {"DD-r²SCAN": 0.51, "HISS": 0.51}, "absorbed_light_that_frees_the_carrier_eV": {"HSE06": 4.77, "DD-r²SCAN": 5.68, "HISS": 5.25, "r²SCAN": 4.37}, "doubts_on_the_cross_section": "With the coupling at F_O–S_O(0) instead, HSE06 gives 2.2e-16 cm². A value over 8.7e-14 cm² passes what s-wave scattering allows at 300 K, so it only shows that the capture is very fast.", "direct_multiphonon_cross_section_at_300_K_cm²": {"HSE06": 8.6e-14, "DD-r²SCAN": 7.6e-17, "HISS": 1.8e-14, "r²SCAN": 4.2e-13}, "its_range_among_the_hybrids_in_decades": 3.1, "in_HSE06": {"coupling_eV_per_u½Å": 0.062, "coupling_taken_at": "F_O–S_O(-1)", "Sommerfeld_factor_at_300_K": 1.0, "coefficient_at_300_K_cm³_per_s": 1.4e-06, "cross_section_cm²": {"150 K": 1.1e-13, "450 K": 7.9e-14}, "its_activation_energy_near_300_K_eV": -0.01}}, "hole_capture": {"reaction": "F_O–S_O(-1) + h⁺ → F_O–S_O(0)", "centre": "attractive", "energy_released_eV": {"HSE06": 5.66, "DD-r²SCAN": 7.68, "HISS": 6.54, "r²SCAN": 4.88}, "barrier_rests_on_an_extended_curve_in": "DD-r²SCAN, HISS and r²SCAN", "barrier_on_the_curves_eV": {"HSE06": "not found, as too few points count", "DD-r²SCAN": "over 2.5", "HISS": "over 2.5"}, "Marcus's_barrier_eV": {"HSE06": 1.39, "DD-r²SCAN": "over 2.5", "HISS": 1.96, "r²SCAN": 0.86}, "emitted_light_eV": {"HSE06": 3.05, "DD-r²SCAN": 4.9, "HISS": 3.73, "r²SCAN": 2.24}, "its_width_at_0_K_eV": {"HSE06": 0.63, "DD-r²SCAN": 0.66, "HISS": 0.65, "r²SCAN": 0.61}, "absorbed_light_that_frees_the_carrier_eV": {"HSE06": 7.4, "DD-r²SCAN": 9.38, "HISS": 8.33, "r²SCAN": 6.54}, "doubts_on_the_cross_section": "An attractive centre often captures much faster through its hydrogen-like states.", "direct_multiphonon_cross_section_at_300_K_cm²": {"DD-r²SCAN": "under 1e-24", "HISS": "under 1e-24", "r²SCAN": 1.8e-19}, "in_HSE06": {"coupling_eV_per_u½Å": 0.034, "coupling_taken_at": "F_O–S_O(0)", "Sommerfeld_factor_at_300_K": 63.0}}, "agreement_between_methods": {"the_level_lies": {"in the gap's upper half": "HSE06, DD-r²SCAN, HISS and r²SCAN"}, "the_lower_barrier_on_the_curves_is": {"the electron's": "DD-r²SCAN, HISS and r²SCAN"}, "the_electron's_capture_is": {"inverted": "HSE06, DD-r²SCAN, HISS and r²SCAN"}, "the_hole's_capture_is": {"inverted": "HSE06, DD-r²SCAN, HISS and r²SCAN"}, "range_of_λ_among_the_hybrids_as_percent_of_its_mean": 5}, "atoms_in_HSE06": {"orbital_that_takes_the_carrier": "By Löwdin's projections at x = 0.5 and one k-point, which can make like atoms differ, it has 57% on Si3 (mostly p), 11% on S1 (mostly p), 6% on O1 (mostly p), 6% on Si4 (mostly p) and 5% on O2 (mostly p), and 3% on the half of the atoms that is furthest from the defect.", "bonds_and_near_distances_that_change_most_Å_from_0_to_-1": ["Si4–Si3 3.549 → 2.541", "Si4–O5 1.602 → 1.721", "Si3–S1 2.116 → 2.205", "Si4–O3 1.615 → 1.679", "Si4–O4 1.608 → 1.657", "Si4–O2 1.602 → 1.648"], "columns": "atom | place at x = 0, in Å from the defect's middle | move to x = 1, in Å | moments at x = 0 and 1, in μB | Bader charges likewise", "nearest_atoms": ["F1 | -0.20 0.47 -1.30 | 0.16 -0.05 0.16 | 0.00 0.00 | -0.88 -0.87", "S1 | 0.20 -0.47 1.30 | -0.53 -0.16 0.25 | 0.14 0.00 | -1.38 -1.42", "Si1 | 0.34 1.89 -1.68 | 0.04 -0.04 0.08 | 0.00 0.00 | 3.36 3.36", "Si2 | 0.40 -2.35 2.13 | -0.10 -0.09 0.09 | 0.02 0.00 | 3.24 3.23", "Si3 | -1.87 -0.50 0.85 | -0.57 -0.21 0.04 | 0.55 0.00 | 2.40 1.83", "O1 | -2.26 -1.18 -0.56 | -0.05 0.04 -0.13 | 0.07 0.00 | -1.68 -1.68", "O2 | -3.23 -2.17 2.91 | 0.10 -0.18 0.24 | 0.06 0.00 | -1.69 -1.70", "Si4 | -4.63 -2.32 2.14 | 0.33 0.30 -0.11 | 0.02 0.00 | 3.35 3.17", "O3 | -5.08 -0.91 1.51 | -0.20 0.17 0.06 | 0.01 0.00 | -1.68 -1.69", "O4 | -4.51 -3.37 0.93 | 0.11 0.16 -0.04 | 0.00 0.00 | -1.68 -1.68", "O5 | -5.69 -2.85 3.21 | 0.19 0.22 -0.12 | 0.00 0.00 | -1.68 -1.66"]}, "curves_in_HSE06": {"columns": "x | Q in u½Å | the cell's energy in eV above its own minimum, of F_O–S_O(0) | of F_O–S_O(-1). Brackets mark a point that the curve leaves out, as one charge's electrons are changing their state there or before it, and a dash one that wasn't obtained.", "points": ["-0.80 | -6.33 | 2.615 | 4.724", "-0.60 | -4.79 | 1.419 | 3.442", "-0.41 | -3.28 | 0.624 | 2.521", "-0.23 | -1.79 | 0.173 | 1.895", "0.00 | 0.00 | 0.000 | 1.414", "0.17 | 1.32 | 0.079 | 1.164", "0.33 | 2.64 | 0.292 | 0.930", "0.50 | 3.96 | 0.611 | 0.666", "0.67 | 5.29 | 1.028 | 0.375", "0.83 | 6.61 | 1.565 | 0.117", "1.00 | 7.93 | 2.277 | 0.000", "1.19 | 9.46 | 3.404 | 0.235", "1.30 | 10.30 | (4.171) | 0.632", "1.42 | 11.29 | – | 1.440", "1.54 | 12.23 | – | 2.647"]}, "host_crystal": {"primitive_cell_Å": ["4.9192 0.0000 0.0000", "-2.4596 4.2602 0.0000", "0.0000 0.0000 5.4160"], "supercell_matrix": [[-2, 1, 0], [-2, -3, 0], [2, 1, 2]], "nearest_image_Å": 13, "means_over_directions_in_r²SCAN": {"optical_permittivity": 2.4, "static_permittivity": 4.5, "mean_longitudinal_optical_phonon_meV": 124}, "masses_of_one_band_and_valley_in_HSE06": {"electron": {"density_of_states": 0.49, "harmonic_mean": 0.49}, "hole": {"density_of_states": 4.2, "harmonic_mean": 3.0}}}, "notes_on_the_results": {"notes_with_values_in_HSE06_unless_they_name_another_method": ["F_O–S_O(0) is never the lowest charge if another defect of the same atoms counts at +1 (a negative U), by at least 0.35 eV: +1 and -1 are equal at 5.20 eV from the valence band's edge.", "This F_O–S_O(-1) lies 0.81 eV above the lowest that was found at that charge, and so is metastable. The level between the two charges' lowest states is at 4.85 eV from the valence band's edge.", "In HSE06, HISS and r²SCAN an atom moves by over 0.6 Å, so one straight vibration describes the change only roughly.", "A level that involves a strongly relaxed state can depend on the cell. "]}, "run_times": ["HSE06 relaxation and search for lower electronic states in our DFT code, 4 runs (144 atoms): 18 to 31 s each on one H100.", "HSE06 in our DFT code: both charges' relaxations, the points of both curves, and the searches for lower electronic states (144 atoms): 140 s on one H100.", "HSE06 relaxation of the perfect supercell, and band edges in the primitive cell, in our DFT code (144 atoms): 15 s on one H200.", "HSE06 electron–phonon couplings with the band edges in our DFT code (144 atoms): 108 s on one H100.", "DD-r²SCAN in our DFT code: both charges' relaxations, the points of both curves, and the searches for lower electronic states (144 atoms): 219 s on one H100.", "DD-r²SCAN relaxation of the perfect supercell, and band edges in the primitive cell, in our DFT code (144 atoms): 16 s on one H200.", "HISS in our DFT code: both charges' relaxations, the points of both curves, and the searches for lower electronic states (144 atoms): 192 s on one H100.", "HISS relaxation of the perfect supercell, and band edges in the primitive cell, in our DFT code (144 atoms): 24 s on one H200.", "r²SCAN in our DFT code: both charges' relaxations, the points of both curves, and the searches for lower electronic states (144 atoms): 665 s on 32 vCPUs (AMD EPYC 9755).", "r²SCAN relaxation of the perfect supercell, and band edges in the primitive cell, in our DFT code (144 atoms): 10 s on 32 vCPUs (AMD EPYC)."]}